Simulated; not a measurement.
{"formula": "ZnTe", "space_group": "F-43m", "property": "a dopant's or impurity's charge states, levels and formation energy", "of": {"defect": "Mg on Zn's site"}, "series": ["Guests on Zn's site in ZnTe (F-43m)", "Mg on Zn's site in different crystals"], "results": {"r²SCAN+rVV10": {"method": {"name": "r²SCAN+rVV10 supercell at one k-point, searched from several starting structures in PBEsol, corrected for its size, and set against HSE06's band edges, with the energies of the states that are stable or nearly so from a larger supercell of 128 atoms", "program": "VASP 6.6.1 for the supercells and the alignment of the band edges, and our DFT code for the host's permittivities, gap in HSE06 and competing phases, with our own scripts for the search, the relaxations and the size correction", "known_error": "As it's run here, against 16 measured levels of s and p elements on a site (12 in Si or Ge), this method was 0.09 eV off on average, or 7% of the gap (34% at worst), where guessing mid-gap is 31% off. That passed our mark. It gave no value for 2 more. The tests of the method as it's run here weren't blind: the calculation, and our rules for which values count, were refined after results on those cases had been seen, though nothing was fitted to them. Formation energies were checked only for 8 interstitial 3d metals in Si, and were 0.43 eV (16%) from measured ones on average, and mostly too low.", "formation_energies": "They are VASP's, all raised by 0.01 eV, which is our DFT code's difference from it on single points at a charge of 0, each with its own elements. That is because VASP's PAW files here are lighter."}, "values": {"host_band_gap_in_HSE06_eV": 2.32, "stable_charges": [0], "transition_levels": [], "formation_energy_with_fermi_level_at_valence_band_top_eV": {"0": 0.15}, "formation_energy_with_fermi_level_in_mid_gap_eV": 0.15, "growth_for_these_energies": {"favours_the_defect": "most", "chemical_potentials_from_elements_at_0_K_eV": {"Mg": -0.99, "Zn": 0.0}, "in_equilibrium_with": ["solid MgTe from the Materials Project"]}}, "bader_charges": {"method": "Bader's partition of r²SCAN+rVV10's density in our DFT code, on VASP's structures and spins, in units of e. They are usually much smaller than formal charges.", "by_the_cell's_charge": {"0": {"guest": 1.6, "atom_that_it_replaces": 0.6, "nearest_neighbours": [{"element": "Te", "count": 4, "mean_charge": -0.85, "in_the_perfect_crystal": -0.6}]}}}, "second_code": {"method": "Our DFT code repeated the stable states in r²SCAN+rVV10 as single points on VASP's structures and spins, with its own PAW files and its own energies of the elements. It then searched each for a lower electronic state, with the spin free and the atoms held. The structures, the band edges, any change in a larger supercell and any hydrogen-like estimate are taken from the first calculation, so those aren't checked.", "formation_energy_from_the_elements_in_mid_gap": {"VASP_eV": -0.85, "dft_eV": -0.83, "difference_as_percent": 1.5}, "search_by_charge": {"0": "It found no state more than 0.05 eV lower."}}}, "HSE06": {"method": {"name": "HSE06 supercell at one k-point, with the atoms relaxed from where r²SCAN+rVV10 left them after a search in PBEsol, and corrected for its size, with r²SCAN+rVV10's changes of energy in a larger supercell of 128 atoms", "program": "Our DFT code, after the semilocal runs in VASP 6.6.1, with our own scripts for the search, the relaxations and the size correction", "known_error": "As it's run here, against 18 measured levels of s and p elements on a site (13 in Si or Ge), this method was 0.08 eV off on average, or 9% of the gap (36% at worst), and mostly too high, where guessing mid-gap is 32% off. That passed our mark. The tests of the method as it's run here weren't blind: the calculation, and our rules for which values count, were refined after results on those cases had been seen, though nothing was fitted to them."}, "values": {"host_band_gap_eV": 2.32, "stable_charges": [0], "transition_levels": []}}, "DD-RSH-CAM": {"method": {"name": "DD-RSH-CAM supercell at one k-point, with the atoms relaxed from where r²SCAN+rVV10 left them after a search in PBEsol, and corrected for its size, with r²SCAN+rVV10's changes of energy in a larger supercell of 128 atoms", "program": "Our DFT code, after the semilocal runs in VASP 6.6.1, with our own scripts for the search, the relaxations and the size correction", "known_error": "As it's run here, against 16 measured levels of s and p elements on a site (13 in Si or Ge), this method was 0.10 eV off on average, or 10% of the gap (42% at worst), and mostly too high, where guessing mid-gap is 31% off. That passed our mark. It gave no value for 2 more. The tests of the method as it's run here weren't blind: the calculation, and our rules for which values count, were refined after results on those cases had been seen, though nothing was fitted to them."}, "values": {"host_band_gap_eV": 2.81, "stable_charges": [0], "transition_levels": []}}}, "agreement": "The functionals r²SCAN+rVV10, HSE06 and DD-RSH-CAM agree that this defect stays neutral, with no donor or acceptor level. These results aren't independent: the hybrids start from r²SCAN+rVV10's structures and spins, or from each other's, and try no other charge, and r²SCAN+rVV10 takes HSE06's band edges.", "formation_energy_from_the_elements_in_mid_gap": {"about": "The guest comes from its element at 0 K, and any atom that it replaces returns to its own, so no compound limits their chemical potentials. The Fermi level is in the middle of HSE06's gap, and each method has its own lowest charge there. The elements have r²SCAN's structures and magnetic orders in each method, but for weak moments and moves worth under 0.05 eV, and any change that r²SCAN found in a larger supercell is added in each. Unless it's noted otherwise, the r²SCAN and rev-vdW-DF2 values are VASP's, shifted by our DFT code's difference from it on single points in r²SCAN. The HSE06 value comes from the same code and supercells as its levels, with no dispersion forces. The rev-vdW-DF2 value comes from single points in VASP on r²SCAN's structures and spins, at each charge within 0.5 eV of the lowest in r²SCAN. HSE06's and rev-vdW-DF2's formation energies haven't been checked against measurements.", "r²SCAN+rVV10": {"program": "VASP, shifted towards our DFT code", "charge": 0, "energy_eV": -0.83}, "HSE06": {"program": "our DFT code", "charge": 0, "energy_eV": -0.63, "by_charge_with_fermi_level_at_valence_band_top_eV": {"0": -0.63}}, "rev-vdW-DF2": {"program": "VASP, shifted towards our DFT code", "charge": 0, "energy_eV": -0.7}, "agreement": {"on_the_sign": "they agree", "spread_eV": 0.2, "spread_as_percent_of_the_mean_size": 28}}, "explaining_quantities": {"about": "These are for the first supercell, and the charges that came out stable, except those whose energy is only an estimate. Each functional relaxes from the last one's structure, and stops once it's predicted to gain under 8 meV more (16 in r²SCAN, after its first step), so distances may be a few hundredths of an Å off its own minimum, or still the last one's. One k-point can split bonds that should be equal, by as much as 6% for a soft centre in a narrow gap, and so a splitting of that size doesn't show a real distortion. A guest's move off its site may be false too. Orbitals are Kohn–Sham ones at the supercell's one k-point, which misses the band edges, and count from that functional's own valence-band top with no correction for the cell's charge, so they aren't transition levels. The nearest atoms needn't all be bonded.", "host_band_edges_on_r²SCAN+rVV10's_structure_with_the_mean_potentials_aligned": {"r²SCAN+rVV10": {"valence_band_top_eV": 0.0, "conduction_band_bottom_eV": 1.84}, "HSE06": {"valence_band_top_eV": -0.28, "conduction_band_bottom_eV": 2.05}}, "host_static_permittivity_in_r²SCAN_principal_values": [10.3, 10.3, 10.3], "r²SCAN+rVV10": {"moments_and_shares": "within VASP's atomic spheres", "nearest_atoms_of_the_replaced_atom_Å": {"Te": [2.63, 2.63, 2.64, 2.64]}, "by_charge": {"0": {"no_atom_moved_in_this_functional": true, "nearest_atoms_Å": {"Te": [2.74, 2.74, 2.74, 2.74]}, "guest_off_its_site_Å": 0.02, "largest_move_of_a_host_atom_Å": 0.11, "the_cell's_moment_μB": 0, "highest_filled_orbital": {"eV": -0.09, "percent_on_the_guest": 0}, "lowest_empty_orbital": {"eV": 2.57, "percent_on_the_guest": 0}}}}, "HSE06": {"moments_and_shares": "Hirshfeld's and Voronoi's, in our DFT code", "nearest_atoms_of_the_replaced_atom_Å": {"Te": [2.63, 2.63, 2.64, 2.64]}, "by_charge": {"0": {"nearest_atoms_Å": {"Te": [2.71, 2.71, 2.71, 2.71]}, "guest_off_its_site_Å": 0.02, "largest_move_of_a_host_atom_Å": 0.08, "the_cell's_moment_μB": 0, "highest_filled_orbital": {"eV": -0.14, "percent_on_the_guest": 1}, "lowest_empty_orbital": {"eV": 3.12, "percent_on_the_guest": 1}}}}, "DD-RSH-CAM": {"moments_and_shares": "Hirshfeld's and Voronoi's, in our DFT code", "nearest_atoms_of_the_replaced_atom_Å": {"Te": [2.63, 2.63, 2.64, 2.64]}, "by_charge": {"0": {"nearest_atoms_Å": {"Te": [2.7, 2.7, 2.71, 2.71]}, "guest_off_its_site_Å": 0.02, "largest_move_of_a_host_atom_Å": 0.08, "the_cell's_moment_μB": 0, "highest_filled_orbital": {"eV": -0.13, "percent_on_the_guest": 1}, "lowest_empty_orbital": {"eV": 3.53, "percent_on_the_guest": 1}}}}}, "structure": {"host": {"relaxed_in": "r²SCAN+rVV10", "relaxed_by": "our DFT code", "cell": {"a": 6.081}, "sites": [["Zn", "4a", 0, 0, 0], ["Te", "4c", 0.25, 0.25, 0.25]], "starting_structure": "a measured one from the Crystallography Open Database"}, "defect_in_r²SCAN+rVV10": {"supercell_vectors_Å": [[9.122, 0.0, -9.122], [0.0, 9.122, -9.122], [9.122, 9.122, 0.0]], "the_16_nearest_atoms_from_the_guest_by_charge_Å": {"0": [["Te", -1.58, 1.59, -1.58], ["Te", 1.58, 1.59, 1.58], ["Te", -1.58, -1.58, 1.59], ["Te", 1.59, -1.58, -1.58], ["Zn", -3.06, -3.04, 0.0], ["Zn", 0.0, -3.05, -3.06], ["Zn", 3.06, -3.04, 0.01], ["Zn", -3.05, 0.01, -3.05], ["Zn", 0.01, -3.04, 3.07], ["Zn", 3.06, 0.02, -3.05], ["Zn", 3.06, 0.01, 3.06], ["Zn", -3.06, 0.02, 3.06], ["Zn", 0.01, 3.07, -3.05], ["Zn", -3.05, 3.07, 0.01], ["Zn", -0.01, 3.07, 3.06], ["Zn", 3.05, 3.07, 0.0]]}}}, "notes": {"on all the methods": ["Charges from +2 to −2 were calculated, in a supercell of 54 atoms whose images lie 12.9 Å apart. There, at one mean-value k-point, away from Γ, VASP relaxed 19 defect structures with PBEsol, and then, with r²SCAN+rVV10, the best at each charge that the defect held. A relaxation stops, often at its first step in the second functional, once it is predicted to gain under 4 meV more in the first or 8 meV in the second (16 after its first step), and that gain is counted. One that runs out of steps may have up to 50 meV left. The size correction (after Kumagai and Oba) uses a static permittivity of 10.3. Of the structures in PBEsol, 4 began from random distortions, at a charge of 0. Where PBEsol left other forms near the best there, the lowest few were relaxed in r²SCAN+rVV10 too. That stage found no clearly lower state that is counted.", "An electron that might trap itself beside it wasn't sought.", "Only the nearest neighbours are listed, so longer bonds may be left out.", "Every value leaves out spin–orbit coupling, which in r²SCAN+rVV10 narrows the host's gap by 0.27 eV (15%).", "The host was relaxed with its symmetry kept. On a coarser k-mesh that both codes took, VASP's gap with the supercell's PAW files differs from our DFT code's in HSE06 by −0.140 eV (−6.0%), and in DD-RSH-CAM by −0.109 eV (−3.9%). The conduction-band bottom is set by our DFT code's gap, so depths below it from VASP's cells would change by as much against VASP's own.", "DD-RSH-CAM's share of exact exchange comes from the electronic permittivity in r²SCAN, and wasn't made self-consistent. Fitted to the screening in the random-phase approximation on r²SCAN's bands, its inverse range is 1.19 Å⁻¹.", "The search can still miss a lower structure. In 91 settled defects of a random sample, twelve further random starting structures at each charge that they held lowered the least energy at some Fermi level by over 0.1 eV in 11, in r²SCAN's first supercell. The median of those falls was 0.4 eV (17% of the gap), and the largest 1.9 eV. Counting unstable charges too, 27 of 424 states fell by over 0.1 eV. This record's values include no such further random structures.", "To scale any error here, 0.1 eV is 4.3% of this crystal's gap in HSE06. The tests and other runs of ours that the methods' notes cite mostly used earlier builds of the programs."], "on r²SCAN+rVV10": ["Aligned by the mean electrostatic potential, HSE06's valence-band top lies 0.28 eV below r²SCAN+rVV10's, and its conduction-band bottom 0.21 eV above r²SCAN+rVV10's, whose gap is 1.84 eV with the supercell's settings. Unless it is said below, a deep level stays put while those edges move, so its depth changes by that edge's shift.", "With r²SCAN+rVV10, VASP also relaxed the states that are stable or nearly so in a larger supercell, of 128 atoms whose images lie 17.2 Å apart, and corrected them likewise. That changed their energies by −0.01 eV at 0. The results include those changes, while the structures are the first cell's. Any other charge takes the change of the nearest one that was repeated. Counting from the valence-band top, the first cell alone gave no level in the gap.", "The defect is neutral at every Fermi level, with no level in the gap.", "At a charge of 0, it has 4 Te at 2.74 Å, where Zn had 4 Te at 2.63 Å.", "The chemical potentials rest on energies at 0 K in r²SCAN+rVV10, by our DFT code, of the elements, the host and any competing phases, each relaxed within its symmetry and searched for lower magnetic states in small cells. Those phases were picked from lists of known and predicted crystals by earlier calculations and learned potentials' estimates, so one may have been missed. Unmeasured cells that seem to be only the host with a little of the guest weren't counted.", "The formation energy depends only on the difference between the two chemical potentials, and other pairs may give the same."], "on HSE06": ["Our DFT code then relaxed the perfect cell and one of the defect's structures in HSE06, on the same lattice but without dispersion forces. The perfect cell's atoms hardly moved. The valence-band top is the perfect cell's highest level, moved by HSE06's step from its k-point to the true top, and the gap of 2.3 eV is HSE06's by our DFT code.", "At each structure's end our DFT code searched for a lower electronic state, with the net spin free. The atoms were held in that search, so it can miss a state that is lower only once they have moved. For the states that count it found none more than 0.03 eV lower.", "With r²SCAN+rVV10, VASP also relaxed the states that are stable or nearly so in a larger supercell, of 128 atoms whose images lie 17.2 Å apart, and corrected them likewise. That changed their energies by −0.01 eV at 0. HSE06 wasn't run in that cell, and its energies at those charges are given the same changes. Any other charge takes the change of the nearest one that was repeated.", "The defect is neutral at every Fermi level, with no level found in the gap. No positive state was found to be stable in the gap. No negative state was found to be stable in the gap.", "Counting from the valence-band top, the study from r²SCAN+rVV10's energies, in the same gap, has no level in the gap.", "At a charge of 0, it has 4 Te at 2.71 Å, where Zn had 4 Te at 2.63 Å.", "The defect's own relaxation in HSE06 gained 0.01 eV at 0."], "on DD-RSH-CAM": ["Our DFT code then relaxed the perfect cell and one of the defect's structures in DD-RSH-CAM, on the same lattice but without dispersion forces. The perfect cell's atoms hardly moved. The valence-band top is the perfect cell's highest level, moved by DD-RSH-CAM's step from its k-point to the true top, and the gap of 2.8 eV is DD-RSH-CAM's by our DFT code. DD-RSH-CAM's share of exact exchange falls from 100% at short range to 13% at long range, which is the inverse of the crystal's electronic permittivity, and is half way between at 0.4 Å.", "At each structure's end our DFT code searched for a lower electronic state, with the net spin free. The atoms were held in that search, so it can miss a state that is lower only once they have moved. For the states that count it found none more than 0.03 eV lower.", "With r²SCAN+rVV10, VASP also relaxed the states that are stable or nearly so in a larger supercell, of 128 atoms whose images lie 17.2 Å apart, and corrected them likewise. That changed their energies by −0.01 eV at 0. DD-RSH-CAM wasn't run in that cell, and its energies at those charges are given the same changes. Any other charge takes the change of the nearest one that was repeated.", "The defect is neutral at every Fermi level, with no level found in the gap. No positive state was found to be stable in the gap. No negative state was found to be stable in the gap.", "Counting from the valence-band top, the study from r²SCAN+rVV10's energies, in HSE06's gap of 2.3 eV, has no level in the gap.", "At a charge of 0, it has 4 Te at 2.71 Å, where Zn had 4 Te at 2.63 Å.", "The defect's own relaxation in DD-RSH-CAM gained 0.02 eV at 0."]}, "run_times": ["HSE06 single point, with a search for lower states, in our DFT code (54 atoms): 269 s on 8 vCPUs (AMD EPYC).", "HSE06 relaxation, with a search for lower states, in our DFT code, 2 runs (54 atoms): 138 to 191 s each on 8 vCPUs (AMD EPYC).", "HSE06 band edges of the host in our DFT code (2 atoms): 6 s on 16 vCPUs (AMD EPYC).", "DD-RSH-CAM single point, with a search for lower states, in our DFT code (54 atoms): 371 s on 8 vCPUs (AMD EPYC).", "DD-RSH-CAM relaxation, with a search for lower states, in our DFT code, 2 runs (54 atoms): 108 to 409 s each on 8 vCPUs (AMD EPYC).", "DD-RSH-CAM band edges of the host in our DFT code (2 atoms): 7 s on 16 vCPUs (AMD EPYC).", "HSE06 single point of a reference in our DFT code, 2 runs (2 atoms): 15 to 17 s each on 8 vCPUs (AMD EPYC).", "r²SCAN+rVV10 single point, with a search for lower states, in our DFT code, 2 runs (54 atoms): 56 to 57 s each on 8 vCPUs (AMD EPYC).", "r²SCAN+rVV10 single point of a reference in our DFT code, 2 runs (2 atoms): 5 to 6 s each on 8 vCPUs (AMD EPYC, Intel Xeon)."]}